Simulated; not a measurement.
{"material": "amorphous Zr₅₇Y₄₃ oxynitride with 16% N", "family": "amorphous high-κ oxides", "design": {"base": "Y", "second": "Zr", "second_percent": 57, "third": null, "third_percent": 0, "fourth": null, "fourth_percent": 0, "nitrogen": 16}, "nominal_atomic_percent": {"N": 9.97, "O": 52.34, "Y": 16.21, "Zr": 21.49}, "method": "One cell of this glass, which learned potentials quenched from the melt and DFT then relaxed. One cell's values scatter about the glass's. Springs kept the hot anions from pairing. So fast a quench leaves more disorder than a real glass has, and the composition may really crystallise or unmix. VASP then calculated the cells in r²SCAN+rVV10 at one k-point, without spin. A cell counts as relaxed if no force is over 0.15 eV/Å. A learned potential proposes how the ions follow a strain or a field, and directions in which it slides are pinned. That can leave one cell's modulus a fifth too high. The moduli are Voigt's averages, an upper bound. Neighbours are counted within 1.32 times the cation's usual distance to its three nearest anions, and their means are over the cations. The mean bond length averages each kind of bond's median. The formation energy is from the elements' crystals and molecules, whose runs had their own cutoff and k-meshes, with no correction. The electrons' responses are plain r²SCAN's. The spectrum is of independent electrons on a finer mesh, with the empty bands raised by HSE06's shift. Tauc's line is fitted where α is 30,000 to 200,000 per cm, and no gap is given where it ends well below the cells' lowest transitions. The index is at 633 nm, from ε∞ in a finite field, with that spectrum's dispersion.", "check_against_measurements": {"summary": "Against measurements on dense films and bulk glasses of oxides and oxynitrides, this method's mean error, and its root-mean-square error in a change, were: density 1% low and 5% (45 cases); Young's modulus 18% low and 21% (29 cases); index 1% high and 3% (34 cases); dielectric constant κ 3% low and 37% (76 cases); Tauc gap 13% low and 23% (31 cases, and 1 with no value). Over amorphous materials of all sorts, they were 1% high and 2% for 50 bond lengths, and 1% high and 13% for 53 coordination numbers. No formation energy or thermal conductivity was compared.", "properties": {"density": {"bar": "met", "least_change_taken_as_resolved": "12%"}, "Young's modulus": {"bar": "missed, with an error in a change of 21% (23% among films), against a bar of 11% and 64% for predicting no change", "least_change_taken_as_resolved": "26%"}, "refractive index": {"bar": "missed, with an error in a change of 4.1% among films, against a bar of 3.5% and 19% for predicting no change", "least_change_taken_as_resolved": "7%"}, "dielectric constant κ": {"bar": "missed, with an error in a change of 37% (45% among films), against a bar of 15% and 90% for predicting no change", "least_change_taken_as_resolved": "57%"}, "Tauc gap": {"bar": "missed, with an error in a change of 23%, against a bar of 9% and 39% for predicting no change", "least_change_taken_as_resolved": "26%"}, "mean bond length": {"bar": "missed, with an error in a change of 2.7% among films, against a bar of 2% and 22% for predicting no change", "least_change_taken_as_resolved": "4%"}, "mean coordination number": {"bar": "missed, with an error in a change of 13% (15% among films), against a bar of 10% and 69% for predicting no change", "least_change_taken_as_resolved": "17%"}}}, "known_limit": "In the comparison with measurements, five of nine films with much La or Zr had a calculated κ of 1.6 to 1.8 times the measured one, though two of LaLuO₃ had a third too little. So a rise in κ that comes from adding either may not be real.", "atoms_in_the_cell": {"N": 10, "O": 51, "Y": 16, "Zr": 21}, "density_g_per_cm3": 5.42, "youngs_modulus_gpa": 143.745, "mean_coordination": 6.27, "mean_bond_length_angstrom": 2.222, "formation_energy_ev_per_atom": -3.399, "static_dielectric_constant": 22.384, "refractive_index": 2.232, "tauc_gap_ev": 3.659, "bulk_modulus_gpa": 118.855, "shear_modulus_gpa": 55.353, "electronic_dielectric_constant": 4.751, "hse06_gap_between_levels_at_gamma_ev": 3.898, "failures": [], "structure_from_the_learned_potential": {"cubic_cell_side_angstrom": 10.973, "positions_angstrom": {"N": [[5.469, 9.485, 2.788], [10.557, 3.997, 6.673], [0.516, 4.775, 3.487], [6.495, 6.899, 7.209], [8.942, 5.845, 5.38], [3.814, 4.263, 3.164], [4.748, 4.818, 6.634], [3.845, 7.543, 6.098], [10.891, 1.273, 4.741], [6.923, 6.513, 1.88]], "O": [[0.771, 1.493, 1.757], [9.096, 5.647, 10.72], [1.65, 6.698, 1.848], [8.948, 3.271, 4.229], [0.942, 6.877, 7.138], [2.172, 4.804, 5.585], [10.639, 3.148, 9.788], [9.035, 9.085, 2.231], [6.971, 9.89, 8.303], [1.805, 4.249, 0.444], [1.282, 7.228, 4.567], [7.291, 3.452, 2.04], [6.584, 8.488, 0.041], [9.777, 6.693, 2.077], [7.875, 0.152, 4.811], [5.585, 1.672, 3.556], [5.35, 10.227, 6.205], [9.381, 7.343, 8.117], [8.691, 0.896, 10.363], [9.093, 9.109, 10.517], [8.822, 0.876, 7.214], [8.138, 4.52, 8.071], [4.846, 2.64, 1.15], [0.529, 6.799, 10.32], [9.031, 8.897, 5.12], [5.523, 1.31, 8.277], [6.876, 2.434, 5.849], [7.339, 0.179, 2.2], [0.422, 9.734, 4.591], [2.941, 9.551, 8.098], [9.25, 1.63, 2.223], [3.565, 8.466, 0.319], [2.053, 2.22, 3.844], [3.94, 3.692, 9.328], [5.701, 0.304, 10.909], [6.604, 8.093, 4.804], [10.932, 10.048, 7.354], [9.881, 3.992, 1.638], [6.617, 3.571, 10.159], [0.414, 10.577, 10.199], [2.914, 10.129, 4.711], [6.309, 4.822, 4.108], [0.937, 9.863, 1.945], [3.241, 0.402, 2.054], [1.399, 1.815, 8.066], [3.404, 1.883, 6.186], [4.119, 6.612, 8.854], [4.272, 7.151, 3.453], [3.038, 1.372, 10.193], [4.514, 5.868, 0.838], [1.719, 4.902, 8.658]], "Y": [[0.094, 8.2, 3.022], [2.385, 10.364, 0.257], [3.373, 0.675, 7.879], [4.702, 3.13, 5.057], [10.006, 10.89, 1.078], [10.29, 5.298, 8.704], [8.442, 5.208, 3.174], [1.379, 2.677, 5.964], [4.993, 8.497, 7.924], [5.949, 5.09, 8.532], [10.391, 1.064, 8.781], [8.577, 3.155, 0.127], [10.8, 8.599, 9.14], [1.701, 8.769, 6.223], [2.792, 6.415, 10.612], [2.77, 2.707, 1.857]], "Zr": [[8.338, 7.332, 0.673], [2.516, 5.804, 3.512], [5.306, 0.443, 1.977], [7.339, 10.22, 10.174], [1.558, 0.205, 3.551], [5.124, 2.279, 10.119], [8.594, 3.879, 6.263], [8.285, 7.48, 6.454], [6.778, 0.611, 6.823], [7.574, 9.48, 3.553], [0.12, 5.464, 1.089], [5.525, 4.567, 2.076], [1.87, 3.18, 9.607], [3.01, 5.822, 7.208], [7.636, 1.883, 3.497], [0.149, 5.629, 5.456], [5.177, 7.765, 1.524], [10.773, 2.736, 3.152], [9.899, 10.739, 5.688], [4.562, 9.034, 4.632], [5.548, 6.285, 5.411]]}}, "structure_relaxed_by_dft": {"cubic_cell_side_angstrom": 10.958, "positions_angstrom": {"N": [[5.457, 9.463, 2.788], [10.545, 4.011, 6.672], [0.453, 4.784, 3.548], [6.496, 6.907, 7.228], [8.9, 5.826, 5.39], [3.798, 4.259, 3.15], [4.758, 4.84, 6.624], [3.845, 7.555, 6.108], [10.872, 1.256, 4.747], [6.92, 6.537, 1.901]], "O": [[0.775, 1.481, 1.717], [9.078, 5.627, 10.714], [1.645, 6.663, 1.865], [8.943, 3.255, 4.235], [1.003, 6.919, 7.189], [2.181, 4.829, 5.585], [10.621, 3.121, 9.768], [9.021, 9.077, 2.143], [6.972, 9.881, 8.275], [1.789, 4.223, 0.45], [1.278, 7.239, 4.585], [7.296, 3.44, 2.049], [6.556, 8.468, 0.017], [9.755, 6.68, 2.08], [7.846, 0.099, 4.804], [5.571, 1.669, 3.548], [5.246, 10.265, 6.279], [9.401, 7.309, 8.058], [8.682, 0.892, 10.34], [9.085, 9.069, 10.445], [8.815, 0.888, 7.176], [8.119, 4.471, 8.095], [4.853, 2.619, 1.161], [0.52, 6.753, 10.309], [9.093, 8.807, 4.961], [5.537, 1.358, 8.259], [6.866, 2.428, 5.816], [7.316, 0.169, 2.187], [0.451, 9.735, 4.588], [2.906, 9.539, 8.152], [9.244, 1.596, 2.233], [3.539, 8.431, 0.315], [1.995, 2.247, 3.81], [3.928, 3.697, 9.309], [5.662, 0.289, 10.862], [6.591, 8.166, 4.88], [10.889, 10.017, 7.333], [9.878, 3.973, 1.637], [6.59, 3.599, 10.2], [0.424, 10.551, 10.158], [2.925, 10.162, 4.739], [6.301, 4.827, 4.097], [0.935, 9.833, 1.936], [3.235, 0.386, 2.047], [1.41, 1.793, 8.032], [3.398, 1.918, 6.164], [4.108, 6.606, 8.85], [4.265, 7.138, 3.467], [3.034, 1.389, 10.185], [4.535, 5.848, 0.811], [1.705, 4.874, 8.644]], "Y": [[0.055, 8.199, 3.054], [2.389, 10.337, 0.23], [3.409, 0.667, 7.826], [4.716, 3.146, 5.047], [10.022, 10.876, 1.047], [10.26, 5.273, 8.706], [8.449, 5.186, 3.171], [1.376, 2.7, 5.951], [4.98, 8.489, 7.966], [5.937, 5.096, 8.562], [10.38, 1.04, 8.737], [8.57, 3.144, 0.118], [10.835, 8.561, 9.09], [1.719, 8.784, 6.225], [2.79, 6.376, 10.616], [2.771, 2.683, 1.832]], "Zr": [[8.342, 7.341, 0.662], [2.516, 5.805, 3.541], [5.3, 0.451, 1.958], [7.337, 10.202, 10.156], [1.569, 0.198, 3.535], [5.111, 2.284, 10.106], [8.565, 3.861, 6.269], [8.266, 7.496, 6.432], [6.767, 0.614, 6.81], [7.565, 9.434, 3.5], [0.113, 5.463, 1.076], [5.527, 4.568, 2.074], [1.853, 3.148, 9.589], [2.988, 5.826, 7.229], [7.63, 1.868, 3.498], [0.121, 5.647, 5.458], [5.166, 7.759, 1.512], [10.767, 2.724, 3.148], [9.87, 10.697, 5.646], [4.569, 9.049, 4.649], [5.548, 6.293, 5.428]]}}, "run_times": ["melt and quench on the learned potential PET-MAD-S 1.6 (with VASP's single points, to correct its pressure), 6 runs (98 to 101 atoms): 4,679 to 12,428 s each on 4 vCPUs (AMD EPYC, Intel Xeon).", "r²SCAN+rVV10 relaxation in VASP, 6 runs (98 to 101 atoms): 347 to 766 s each on 16 vCPUs (AMD EPYC, Intel Xeon).", "r²SCAN response to a field in VASP, 4 runs (98 to 101 atoms): 1,832 to 5,606 s each on 16 vCPUs (AMD EPYC).", "r²SCAN+rVV10 force constants in VASP, 4 runs (98 to 101 atoms): 519 to 761 s each on 16 vCPUs (AMD EPYC).", "r²SCAN+rVV10 elastic constants in VASP, 6 runs (98 to 101 atoms): 1,021 to 10,115 s each on 16 vCPUs (AMD EPYC, Intel Xeon).", "HSE06 levels in VASP, 4 runs (98 to 101 atoms): 352 to 600 s each on 16 vCPUs (AMD EPYC).", "r²SCAN optical spectrum in VASP, 4 runs (98 to 101 atoms): 903 to 2,769 s each on 16 vCPUs (AMD EPYC, Intel Xeon)."]}